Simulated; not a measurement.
{"formula": "Na2ZnNiF6", "space_group": "P2_1/c", "property": "magnetic ground state among collinear orders", "method": {"name": "r²SCAN+U (U = 2.4 eV on Ni)", "program": "dft", "known_error": "On oxides and halides with a U in our tests, it told rightly whether a magnet has a net moment or is an antiferromagnet in 158 of 184, missed measured ordered moments by 0.3 μB on average, and gave an order to 10 of 11 that really have none. Its competing phases and elements may have used any of our builds. Put on one zero, their energies agreed within 0.13 meV per atom in nine of ten, but about one magnetic run in fifty ended in another state."}, "notes": ["The moments are spins alone, and a site's is that within a sphere whose radius is about 0.4 of its atom's shortest bond.", "In our tests on five chlorides and bromides, the gap in r²SCAN with a U was up to 1.5 eV too narrow. We have tested no fluoride, whose gap may be several eV too narrow."], "caution": "Some of these results are doubtful; see the notes after them.", "values": {"magnetic_order": "antiferromagnetic", "kind_of_order_is_decided_in_this_method": true, "net_moment_μB_per_formula_unit": 0.0, "site_moments_μB": {"Ni": [1.75, -1.75]}, "list_of_orders": [{"order": "spins opposed in all of the Ni–Ni pairs at 5.35 Å, half at 5.44 Å and all at 5.56 Å", "energy_meV_per_magnetic_atom": -1.1}, {"order": "the ground state's order (spins opposed in none of the Ni–Ni pairs at 5.35 Å, all at 5.44 Å and none at 5.56 Å)", "energy_meV_per_magnetic_atom": -1.0}, {"order": "spins opposed in none of the Ni–Ni pairs at 5.35 Å, half at 5.44 Å and all at 5.56 Å", "energy_meV_per_magnetic_atom": -0.9}, {"order": "spins opposed in all of the Ni–Ni pairs at 5.35 Å, half at 5.44 Å and none at 5.56 Å", "energy_meV_per_magnetic_atom": -0.7}, {"order": "parallel spins", "energy_meV_per_magnetic_atom": 0}]}, "structure": {"cell": {"a": 5.346, "b": 5.561, "c": 9.355, "beta": 124.76}, "sites": [["Na", "4e", 0.2679, 0.0614, 0.7501], ["Zn", "2a", 0, 0, 0], ["Ni", "2d", 0.5, 0, 0.5], ["F", "4e", 0.1442, 0.0374, 0.2513], ["F", "4e", 0.2524, 0.6989, 0.0555], ["F", "4e", 0.3616, 0.201, 0.056]], "relaxed_in": "r²SCAN+U (U = 2.4 eV on Ni)", "starting_structure": "a calculated one from the Alexandria database"}, "ground_state": {"method": "r²SCAN+U", "program": "dft", "energy_above_hull_meV_per_atom": 2}, "notes_on_the_results": {"notes": ["By their coarse meshes of k-points, the list's energies can be several meV off.", "Spins are parallel out to 5.35 Å, and opposed in all of the Ni–Ni pairs at 5.44 Å and in none at 5.56 Å. The spins form alternating (001) layers, 3.8 Å apart.", "This is the lowest state found from nine collinear starts. The list's distances and energies, per Ni, are from rougher runs with fewer k-points, on the structure relaxed from parallel spins. With the full k-points, and relaxed only where that promised a gain, this state lies 1.0 meV per Ni below parallel spins. Relaxing this order promised next to no gain, so its structure is the one to which the parallel start relaxed. The order that is lowest in the list has no final run to set against this one, so the pattern of the opposed spins is in doubt. The list leaves out further states, from −0.5 up."]}}